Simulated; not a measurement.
{"formula": "SiO2", "space_group": "Imma", "property": "orbital make-up of the electronic states", "method": {"name": "r²SCAN, with Löwdin's projections of the states", "program": "our DFT code", "known_error": "In our tests on 61 crystals, our DFT code and VASP agreed within 0.05 eV on a centre and 1 point on a share nine times in ten, but another choice of orbitals often changes a share by 10 to 60% of itself, and typically moves a centre by 0.1 eV, or by 0.3 for an early metal's d and 0.7 for a metal's p."}, "notes": ["Our DFT code projects the states on free atoms' orbitals, made orthogonal by Löwdin's method, and our own script averages over energy, so counts and shares are approximate.", "A shell's centre is the mean energy of the middle 80% of its filled states, over all its element's atoms, and its marks are the means around their 10% and 90% points. Its count includes its share of the bonds, so a formally empty shell has one too.", "What a shell has below the lowest energy that is counted, as in the 2s bands of N, O and F, is left out, so its count can be short.", "Energies are from the valence-band top, and states are counted down to −12 eV. A shell may have gaps between its marks, so its centre is a mean and needn't be a level. Weight in a distant band can pull a mark far out, and the centre too.", "The shares of the highest filled and the lowest empty state are means over any states that are degenerate with them. Those within 0.3 eV can differ, since a flatter band nearby can outweigh that state.", "The remaining notes are on the crystal's structure and ground state.", "The gap in r²SCAN is typically 20 to 30% too narrow, by our tests."], "caution": "Some of these results are doubtful; see the notes after them.", "values": {"filled_shells": {"Si 3p": {"electrons_per_atom": 0.9, "centre_eV": -4.78, "lower_mark_eV": -7.1, "upper_mark_eV": -1.9}, "O 2p": {"electrons_per_atom": 5.2, "centre_eV": -2.89, "lower_mark_eV": -7.1, "upper_mark_eV": -0.5}}, "shares_within_0.3_eV_of_the_valence_band_top_percent": {"O 2p": 99, "the rest": 1}, "shares_within_0.3_eV_of_the_conduction_band_bottom_percent": {"Si 3p": 8, "O 2p": 3, "the rest": 89}, "shares_of_the_highest_filled_state_percent": {"O 2p": 99, "the rest": 1}, "shares_of_the_lowest_empty_state_percent": {"O 2p": 2, "Si 3p": 1, "the rest": 97}}, "structure": {"cell": {"a": 5.249, "b": 13.999, "c": 25.947}, "sites": [["Si", "4e", 0, 0.25, 0.0257], ["Si", "4e", 0, 0.25, 0.5446], ["Si", "8h", 0, 0.0398, 0.0588], ["Si", "8h", 0, 0.0537, 0.6062], ["Si", "8h", 0, 0.1399, 0.716], ["O", "4a", 0, 0, 0], ["O", "4e", 0, 0.25, 0.6963], ["O", "8g", 0.25, 0.6198, 0.25], ["O", "8h", 0, 0.0678, 0.6677], ["O", "8h", 0, 0.155, 0.0605], ["O", "8h", 0, 0.1573, 0.5803], ["O", "8i", 0.2497, 0.25, 0.9903], ["O", "16j", 0.25, 0.0037, 0.0886]], "relaxed_in": "r²SCAN", "starting_structure": "a calculated one from the Materials Project"}, "ground_state": {"method": "r²SCAN", "program": "our DFT code", "energy_above_hull_meV_per_atom": 25, "magnetic_order": "none"}, "notes_on_the_results": {"notes": ["The rest of the states lies in shells that aren't named, such as most elements' outer s, or in no orbital, as between the atoms. At the conduction-band bottom it is so large that the named shells are a poor description.", "The remaining notes are on the crystal's structure and ground state.", "The crystal lies 25 meV per atom above another structure of this formula, a measured one (COD 9005017) in space group P3_221."]}, "run_times": {"this_property": ["Our DFT code, r²SCAN single point with density of states (48 atoms, 5×5×5 k-mesh, 11×11×11 k-mesh for the density of states): 5.9 min on 16 vCPUs (AMD EPYC)."]}}